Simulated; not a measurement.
{"formula": "NaYRuH6", "space_group": "F-43m", "property": "point defect", "of": {"defect": "H vacancy"}, "method": {"name": "r²SCAN supercell at one k-point, searched from several starting structures in PBEsol, corrected for its size, and set against HSE06's band edges", "program": "VASP 6.6.1, with our DFT code for the band edges and the permittivity, and pydefect 0.10.1 for the correction", "known_error": "Seven anion vacancies' levels were 0.6 eV from measured ones on average; formation energies were 0.5 eV off for Schottky and Frenkel pairs, nearly all in halides, and a like calculation of neutral oxygen vacancies was 0.8 eV off."}, "notes": ["Charges from +1 to −1 were calculated, in a supercell of 72 atoms whose images lie 9.9 Å apart. There, at one mean-value k-point, away from Γ, VASP relaxed five defect structures with PBEsol, and then, with r²SCAN, the best at each charge that the defect held. A relaxation stops, often at its first step in the second functional, once it is predicted to gain under 4 meV more in the first or 8 meV in the second, and that gain is counted. One that runs out of steps may have up to 50 meV left. The size correction (after Kumagai and Oba) uses a static permittivity of 11.8.", "In such a compound of Ru, HSE06's gap may be too wide as well as too narrow, and the levels' depths err with it. The edges' error also passes into the formation energies of charged states, and of those with a shallow or localised carrier.", "The remaining notes are on the crystal's structure and ground state.", "The gap in r²SCAN is typically 20 to 30% too narrow, by our tests."], "caution": "Some of these results are doubtful; see the notes after them.", "values": {"host_band_gap_eV": 3.95, "stable_charges": [1, 0, -1], "transition_levels": [{"charges": "+1/0", "above_valence_band_eV": 1.86, "below_conduction_band_eV": 2.08}, {"charges": "0/-1", "above_valence_band_eV": 3.24, "below_conduction_band_eV": 0.71}], "formation_energy_with_fermi_level_at_valence_band_top_eV": {"+1": -1.04, "0": 0.83, "-1": 4.07}, "formation_energy_with_fermi_level_in_mid_gap_eV": 0.83, "growth_for_these_energies": {"favours_the_defect": "most", "chemical_potentials_from_elements_at_0_K_eV": {"H": -0.74}, "in_equilibrium_with": ["elemental Na", "solid YH₂ from the Materials Project", "solid YRu₂ from the Materials Project"]}, "opposite_growth": {"chemical_potentials_from_elements_at_0_K_eV": {"H": -0.71}, "in_equilibrium_with": ["H₂ gas at 1000 K and 1 bar"], "adds_to_formation_energy_eV": 0.03}, "unpaired_electrons": {"+1": 0, "0": 1, "-1": 0}, "capture_of_a_carrier": {"charge_before": 1, "captures": "electron", "zero_phonon_line_eV": 2.08, "relaxation_energy_eV": 0.58, "mean_phonon_energy_meV": 104, "huang_rhys_factor": null, "classical_barrier_to_nonradiative_capture_eV": 0.99, "emission_peak_if_radiative_eV": 1.51, "emission_width_at_300_K_eV": 0.59}}, "structure": {"cell": {"a": 6.994}, "sites": [["Na", "4a", 0, 0, 0], ["Y", "4b", 0.5, 0.5, 0.5], ["Ru", "4c", 0.25, 0.25, 0.25], ["H", "24g", 0.0075, 0.25, 0.25]], "relaxed_in": "r²SCAN", "starting_structure": "a calculated one, made by putting other elements into a structure from the Materials Project or the Crystallography Open Database and relaxing it with the learned potential PET-OMat"}, "ground_state": {"method": "r²SCAN", "program": "our DFT code", "energy_above_hull_meV_per_atom": 0, "magnetic_order": "none"}, "notes_on_the_results": {"notes": ["Aligned by the mean electrostatic potential, HSE06's valence-band top lies 0.69 eV below r²SCAN's, and its conduction-band bottom 0.35 eV above r²SCAN's, whose gap is 2.90 eV with the supercell's settings. Unless it is said below, a deep level stays put while those edges move, so its depth changes by that edge's shift.", "At a charge of +1, its nearest Ru (at first 1.70 Å away) moves about 0.1 Å inwards. At a charge of 0, with one unpaired electron and 55% of the atoms' spin on one Ru, its nearest Ru (at first 1.70 Å away) moves by under 0.05 Å on average. At a charge of −1, its nearest Ru (at first 1.70 Å away) moves about 0.05 Å outwards.", "At a charge of +1 the defect can capture an electron from the conduction-band bottom, which frees 2.08 eV. The atoms then move, by 2.1 amu^½ Å in mass-weighted distance, and give 0.58 eV to phonons, so the emission peaks at 1.51 eV. Of that relaxation, 0.28 eV is the correction for the cell's size, mostly for the ions' polarisation beyond it. The motion and its forces are only those within the cell. By the forces that set off that motion, the phonons' mean energy is 104 meV, and so the Huang–Rhys factor is 5.6. That makes the band 0.58 eV wide at half its height in the cold, and 0.59 eV at 300 K. The two states' parabolas cross 0.99 eV up, which is the classical barrier to capture without light. Any error in HSE06's gap passes into these energies. Stiff modes rule the phonons' mean energy, and far softer ones the atoms' motion, so that Huang–Rhys factor can't be trusted. In our tests in GaN, this method's emission peaks were 0.15 to 0.9 eV too low.", "H₂ is taken as no richer than at 1000 K and 1 bar, and all else is at 0 K. With the Fermi level less than 1.04 eV above the valence-band top its energy is below zero, so it would form until it had pushed the Fermi level back."]}, "run_times": {"this_property": ["Our DFT code, r²SCAN single point (9 atoms, 5×5×5 k-mesh): 5 s on 4 vCPUs (Intel Xeon).", "Our DFT code, HSE06 single point with band energies (9 atoms, 5×5×5 k-mesh, bands at 3 k-points): 11 s on 16 vCPUs (Intel Xeon).", "Our DFT code, r²SCAN single point with band energies (9 atoms, 6×6×6 k-mesh, bands at 4 k-points): 8 s on 4 vCPUs (Intel Xeon).", "Our DFT code, r²SCAN DFPT Γ-point phonons, permittivity and Born charges with their ground state (9 atoms, 6×6×6 k-mesh, further k-points of its own for the field's response): 20 s on 16 vCPUs (Intel Xeon).", "pydefect, finite-size charge corrections, 5 runs: 2 to 3 s each on 4 vCPUs (AMD EPYC), summing to 12 s.", "Its runs, timed or not, include those on the perfect crystal, and any on an element, but not those behind its hull of competing phases."]}}